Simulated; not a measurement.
{"formula": "HfZrTiPd4As4", "space_group": "Pm", "property": "plasma frequency and Fermi velocity", "method": {"name": "r²SCAN", "program": "The DFT code and BoltzTraP2 26.3.1", "known_error": "In our tests on 28 metals, its plasma frequencies missed the measured ones by 13% in the median and were mostly too high, most of all in the magnets Fe and FeSn, at 1.7 and 2.6 times the measured."}, "notes": ["BoltzTraP2 interpolated the bands from 2126 irreducible k-points. The sums over the Fermi surface are at 300 K, without spin–orbit coupling. The plasma frequency is Drude's, unscreened. All electrons are taken to have one mean free path λ, which isn't calculated. Correlations that make electrons heavier are left out."], "caution": "Some of these results are doubtful; see the notes after them.", "structure": {"cell": {"a": 6.499, "b": 3.876, "c": 7.664, "beta": 90.69}, "sites": [["Hf", "1a", 0, 0, 0], ["Zr", "1b", 0.0857, 0.5, 0.3809], ["Ti", "1a", 0.5048, 0, 0.8724], ["Pd", "1a", 0.4016, 0, 0.2582], ["Pd", "1a", 0.9081, 0, 0.6312], ["Pd", "1b", 0.1798, 0.5, 0.7526], ["Pd", "1b", 0.6935, 0.5, 0.1263], ["As", "1a", 0.328, 0, 0.576], ["As", "1a", 0.797, 0, 0.3168], ["As", "1b", 0.2947, 0.5, 0.062], ["As", "1b", 0.7613, 0.5, 0.8041]], "relaxed_in": "r²SCAN", "starting_structure": "a calculated one from the Open Quantum Materials Database"}, "values": {"plasma_frequency_eV": 0.77, "rms_fermi_velocity_1e5_m_per_s": 2.07, "resistivity_times_mean_free_path_1e-16_ohm_m2": 187, "lowest_plasma_frequency_eV": 0.52, "highest_plasma_frequency_eV": 0.93, "resistivity_times_mean_free_path_along_best_axis_1e-16_ohm_m2": 114, "resistivity_times_mean_free_path_along_worst_axis_1e-16_ohm_m2": 375}, "ground_state": {"method": "r²SCAN", "program": "dft", "energy_above_hull_meV_per_atom": 7, "magnetic_order": "none"}, "notes_on_the_results": {"notes": ["The plasma frequency is 0.93 eV along b, 0.79 at 6° from [101] and 0.52 at 3° from [10−1], with a root mean square of 0.77. On their own k-mesh, these sums have 0.092 states per eV and atom at the Fermi level.", "The resistivity times λ is 114 × 10⁻¹⁶ Ω m² along b, 217 at 6° from [101] and 375 at 4° from [10−1], with a harmonic mean of 187.", "In this method it has few carriers, whose number rests on a slight overlap of the bands, so these figures are only rough.", "The remaining notes are on the crystal's structure and ground state.", "The ground state's bands, in r²SCAN, touch or overlap only slightly, and that functional can close a real gap."]}, "run_times": {"this_property": ["r²SCAN single point with band energies, 8 runs (11 atoms, 240 k-points): from 21 s (bands at 105 k-points) to 78 s (bands at 1,063 k-points) on 16 vCPUs (AMD EPYC), summing to 6.2 min.", "BoltzTraP2, band interpolation and Boltzmann transport, 4 runs (11 atoms, 4 bands): from 2 s (105 irreducible k-points) to 17 s (2,126 irreducible k-points) on 4 vCPUs (AMD EPYC), summing to 26 s.", "Together these used 1.7 vCPU-hours."]}}